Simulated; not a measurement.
{"formula": "YScCSe", "space_group": "P-3m1", "property": "Bader charges", "method": {"name": "r²SCAN, with Bader's analysis of the density", "program": "our DFT code", "known_error": "In our tests on over 100 crystals, our DFT code's and VASP's mean charges of an element differed by 0.01 e in the median, and by about 0.3 e at most, in perchlorates, where our DFT code's match a calculation with all the electrons."}, "notes": ["Sites are numbered by element in the order of the structure's list, and are given only where an element's atoms differ by 0.05 e or more.", "A Bader charge is not an oxidation state: in a salt it's usually smaller, and in an alloy it also counts how the atoms share the space.", "Our own script averages the atoms' charges, and gives any maximum of the density on a bond between two like atoms of a non-metal or metalloid to those atoms.", "Electrons between the atoms, as in an electride, count as an atom's unless the density has a maximum there."], "caution": "The crystal's structure or ground state is in some doubt; see the notes after the results.", "values": {"mean_charges_e": {"Y": 1.83, "Sc": 1.77, "C": -2.24, "Se": -1.36}, "charges_of_unlike_sites_e": {"C1": -2.28, "C2": -2.19}, "mean_basin_volumes_Å3": {"Y": 14.3, "Sc": 10.4, "C": 20.2, "Se": 28.4}}, "structure": {"cell": {"a": 3.641, "c": 12.774}, "sites": [["Y", "2d", "1/3", "2/3", 0.1057], ["Sc", "2d", "1/3", "2/3", 0.407], ["C", "1a", 0, 0, 0], ["C", "1b", 0, 0, 0.5], ["Se", "2d", "1/3", "2/3", 0.7356]], "relaxed_in": "r²SCAN", "starting_structure": "a calculated one from the Open Quantum Materials Database"}, "ground_state": {"method": "r²SCAN", "program": "our DFT code", "energy_above_hull_meV_per_atom": 41, "magnetic_order": "none"}, "notes_on_the_results": {"notes": ["The remaining notes are on the crystal's structure and ground state.", "The ground state's bands, in r²SCAN, touch or overlap only slightly, and that functional can close a real gap."]}, "run_times": {"this_property": ["Our DFT code, r²SCAN single point with Bader charges (8 atoms, 784 k-points): 24 s on 4 vCPUs (Intel Xeon)."]}}